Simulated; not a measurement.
{"formula": "Er5Au2Bi", "space_group": "I4/mcm", "property": "Bader charges", "method": {"name": "r²SCAN, with Bader's analysis of the density", "program": "our DFT code", "known_error": "In our tests on ten compounds of lanthanides with 4f in the core, our DFT code's charge on the lanthanide was 0.03 to 0.08 e higher than VASP's, and no other element's differed by more."}, "notes": ["Sites are numbered by element in the order of the structure's list, and are given only where an element's atoms differ by 0.05 e or more.", "A Bader charge is not an oxidation state: in a salt it's usually smaller, and in an alloy it also counts how the atoms share the space.", "Our own script averages the atoms' charges, and gives any maximum of the density on a bond between two like atoms of a non-metal or metalloid to those atoms.", "Electrons between the atoms, as in an electride, count as an atom's unless the density has a maximum there.", "The values leave out spin–orbit coupling.", "The remaining notes are on the crystal's structure and ground state.", "Er is calculated as trivalent, with its 4f electrons held in the core, so their moment and levels are left out. Its PAW file is pslibrary's, regenerated with an added f projector that was set by agreement with VASP.", "The ground state's values with spin–orbit coupling are our DFT code's without it, plus the changes that VASP finds in r²SCAN, since our DFT code can't add it with our PAW files that hold 4f electrons in the core."], "structure": {"cell": {"a": 8.022, "c": 12.921}, "sites": [["Er", "4c", 0, 0, 0], ["Er", "16l", 0.154, 0.654, 0.1395], ["Au", "8h", 0.3615, 0.8615, 0], ["Bi", "4a", 0, 0, 0.25]], "relaxed_in": "r²SCAN", "starting_structure": "a calculated one from the Materials Project"}, "values": {"mean_charges_e": {"Er": 1.36, "Au": -2.35, "Bi": -1.97}, "charges_of_unlike_sites_e": {"Er1": 1.51, "Er2": 1.32}, "mean_basin_volumes_Å3": {"Er": 19.5, "Au": 33.5, "Bi": 42.3}, "electrons_outside_the_atoms_per_formula_unit": null}, "ground_state": {"method": "r²SCAN", "program": "our DFT code", "energy_above_hull_meV_per_atom": 12, "magnetic_order_without_4f_moments": "none"}, "notes_on_the_results": {"notes": ["The density has maxima away from the nuclei, whose electrons belong to no atom.", "Some maxima of the density away from the nuclei are so faint that a small change of the density could remove them, so we give no value for the electrons outside the atoms. Summed over a formula unit's atoms, the charges equal the number of those electrons, so the mean charges share that doubt.", "The remaining notes are on the crystal's structure and ground state.", "In r²SCAN the crystal came out without moments, but a metal with much Er can have a lower state with weak 5d moments, as the element has. Its formation energy, and any height above the hull, would then be slightly too high."]}, "run_times": {"this_property": ["Our DFT code, r²SCAN single point with Bader charges (16 atoms, 6×6×6 k-mesh): 77 s on 4 vCPUs (AMD EPYC)."]}}